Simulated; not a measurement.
{"formula": "RbCdAsO4", "space_group": "P2_1/m", "property": "orbital make-up of the electronic states", "method": {"name": "r²SCAN, with Löwdin's projections of the states", "program": "our DFT code", "known_error": "In our tests on 61 crystals, our DFT code and VASP agreed within 0.05 eV on a centre and 1 point on a share nine times in ten, but another choice of orbitals often changes a share by 10 to 60% of itself, and typically moves a centre by 0.1 eV, or by 0.3 for an early metal's d and 0.7 for a metal's p."}, "notes": ["Our DFT code projects the states on free atoms' orbitals, made orthogonal by Löwdin's method, and our own script averages over energy, so counts and shares are approximate.", "A shell's centre is the mean energy of the middle 80% of its filled states, over all its element's atoms, and its marks are the means around their 10% and 90% points. Its count includes its share of the bonds, so a formally empty shell has one too.", "What a shell has below the lowest energy that is counted, as in the 2s bands of N, O and F, is left out, so its count can be short.", "In our tests against measurement (in arXiv:1505.05245 and arXiv:2007.11150), r²SCAN put the d states of Zn and Cd 1.6 to 3.2 eV too high.", "Energies are from the valence-band top, and states are counted down to −12 eV, or −17 for Rb 4p, Cd 4d and As 4s. A shell may have gaps between its marks, so its centre is a mean and needn't be a level. Weight in a distant band can pull a mark far out, and the centre too.", "The shares of the highest filled and the lowest empty state are means over any states that are degenerate with them. Those within 0.3 eV can differ, since a flatter band nearby can outweigh that state.", "These states are calculated without spin–orbit coupling, which would split Rb 4p.", "The remaining notes are on the crystal's structure and ground state.", "The gap in r²SCAN is typically 20 to 30% too narrow, by our tests."], "caution": "Some of these results are doubtful; see the notes after them.", "values": {"filled_shells": {"Rb 4p": {"electrons_per_atom": 6.0, "centre_eV": -8.63, "lower_mark_eV": -8.8, "upper_mark_eV": -8.2}, "Cd 4d": {"electrons_per_atom": 9.9, "centre_eV": -6.12, "lower_mark_eV": -6.4, "upper_mark_eV": -4.7}, "As 4s": {"electrons_per_atom": 0.5, "centre_eV": -7.6, "lower_mark_eV": -8.4, "upper_mark_eV": -6.5}, "As 4p": {"electrons_per_atom": 1.2, "centre_eV": -3.97, "lower_mark_eV": -5.6, "upper_mark_eV": -3.0}, "O 2p": {"electrons_per_atom": 5.1, "centre_eV": -1.86, "lower_mark_eV": -5.2, "upper_mark_eV": -0.2}}, "shares_within_0.3_eV_of_the_valence_band_top_percent": {"O 2p": 94, "Cd 4d": 4, "the rest": 1}, "shares_within_0.3_eV_of_the_conduction_band_bottom_percent": {"O 2p": 13, "As 4s": 5, "the rest": 82}, "shares_of_the_highest_filled_state_percent": {"O 2p": 93, "Cd 4d": 5, "the rest": 1}, "shares_of_the_lowest_empty_state_percent": {"O 2p": 10, "As 4s": 4, "the rest": 85}}, "structure": {"cell": {"a": 5.687, "b": 5.871, "c": 7.439, "beta": 107.14}, "sites": [["Rb", "2e", 0.2072, 0.25, 0.4386], ["Cd", "2e", 0.2973, 0.25, 0.9616], ["As", "2e", 0.7531, 0.25, 0.8453], ["O", "2e", 0.926, 0.25, 0.6958], ["O", "2e", 0.9501, 0.25, 0.0639], ["O", "4f", 0.4483, 0.5262, 0.1859]], "relaxed_in": "r²SCAN", "starting_structure": "a calculated one from the Alexandria database"}, "ground_state": {"method": "r²SCAN", "program": "our DFT code", "energy_above_hull_meV_per_atom": 26, "magnetic_order": "none"}, "notes_on_the_results": {"notes": ["The highest energy at which Rb 4p holds most of the states is −8.40 eV, and the next band begins 0.60 eV above that.", "The rest of the states lies in shells that aren't named, such as most elements' outer s, or in no orbital, as between the atoms. At the conduction-band bottom it is so large that the named shells are a poor description. Most metals' empty p shells aren't projected on, so their neighbours' counts and shares take in part of that weight.", "The remaining notes are on the crystal's structure and ground state.", "The crystal lies 26 meV per atom above another structure of this formula, one built by analogy with a form of RbNiAsO₄, in space group R-3."]}, "run_times": {"this_property": ["Our DFT code, r²SCAN single point with density of states (14 atoms, 100 k-points, 800-point k-mesh for the density of states): 43 s on 16 vCPUs (Intel Xeon)."]}}